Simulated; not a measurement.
{"formula": "Ni2ScTaO6", "space_group": "R3", "property": "magnetic ground state among collinear orders", "method": {"name": "r²SCAN+U (U = 2.4 eV on Ni)", "program": "dft", "known_error": "On oxides and halides with a U in our tests, it told rightly whether a magnet has a net moment or is an antiferromagnet in 158 of 184, missed measured ordered moments by 0.3 μB on average, and gave an order to 10 of 11 that really have none. Its competing phases and elements may have used any of our builds. Put on one zero, their energies agreed within 0.13 meV per atom in nine of ten, but about one magnetic run in fifty ended in another state."}, "notes": ["The moments are spins alone, and a site's is that within a sphere whose radius is about 0.4 of its atom's shortest bond.", "A label such as Ni1 counts that element's sites, in the structure's order.", "The values with spin–orbit coupling rest on a further run, with no atom moved and the spins started along c. All the others leave it out.", "In our tests on oxides of divalent Mn or Ni, the gap in r²SCAN with a U was mostly too narrow, by up to 1.8 eV."], "caution": "Some of these results are doubtful; see the notes after them.", "values": {"magnetic_order": "ferrimagnetic", "kind_of_order_is_decided_in_this_method": true, "net_moment_μB_per_formula_unit": 0.0, "site_moments_μB": {"Ni1": 1.68, "Ni2": -1.67}, "with_spin_orbit": {"sizes_of_spin_moments_μB": {"Ni": 1.67}}, "without_it_on_the_same_k_points": {"sizes_of_spin_moments_μB": {"Ni": 1.68}}, "list_of_orders": [{"order": "the ground state's order (spins opposed in all of the Ni1–Ni2 pairs at 3.78 Å and all at 3.81 Å)", "energy_meV_per_magnetic_atom": -12.8}, {"order": "spins opposed in all of the Ni1–Ni2 pairs at 3.78 Å and none at 3.81 Å", "energy_meV_per_magnetic_atom": -10.5}, {"order": "spins opposed in 2/3 of the Ni1–Ni2 pairs at 3.78 Å and 2/3 at 3.81 Å", "energy_meV_per_magnetic_atom": -9.1}, {"order": "spins opposed in 2/3 of the Ni1–Ni2 pairs at 3.78 Å and 1/3 at 3.81 Å", "energy_meV_per_magnetic_atom": -7.6}, {"order": "parallel spins", "energy_meV_per_magnetic_atom": 0}]}, "structure": {"cell": {"a": 5.157, "c": 14.142}, "sites": [["Ni", "3a", 0, 0, 0], ["Ni", "3a", 0, 0, 0.4987], ["Sc", "3a", 0, 0, 0.7046], ["Ta", "3a", 0, 0, 0.2012], ["O", "9b", 0.0266, 0.3435, 0.2649], ["O", "9b", 0.0371, 0.6679, 0.769]], "relaxed_in": "r²SCAN+U (U = 2.4 eV on Ni)", "starting_structure": "a calculated one from the Alexandria database"}, "ground_state": {"method": "r²SCAN+U", "program": "dft", "energy_above_hull_meV_per_atom": 39}, "notes_on_the_results": {"notes": ["By their coarse meshes of k-points, the list's energies can be several meV off.", "Its opposed Ni moments are equal, as in an antiferromagnet, and it counts as ferrimagnetic only because no symmetry relates their sites. Spins are opposed in all of the Ni1–Ni2 pairs at 3.79 Å and in all at 3.81 Å.", "This is the lowest state found from nine collinear starts. The list's distances and energies, per Ni, are from rougher runs with fewer k-points, on the structure relaxed from parallel spins. With the two compared states relaxed and with the full k-points, this state lies 13.6 meV per Ni below parallel spins. The list leaves out further states, from −5.6 up."]}}